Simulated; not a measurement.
{"formula": "BiOF", "space_group": "P2_1/c", "property": "band gap", "method": {"name": "HSE06, without phonons or spin–orbit coupling, but for the values that name the coupling", "program": "dft", "known_error": "In our tests on 56 compounds of Tl, Pb or Bi, HSE06 without spin–orbit coupling missed the measured gap by 0.5 eV on average, and was usually too wide."}, "notes": ["HSE06's band edges were sought on its k-mesh, at points where the ground state's bands lie at or near their edges, and where its own levels pointed to a narrower gap. So a place that symmetry doesn't fix is usually taken from those bands, and is only rough.", "The change that spin–orbit coupling makes to the gap is from HSE06 made self-consistent with it.", "In our tests on 16 gaps under 4 eV, HSE06 with the coupling was 0.2 eV narrower than measured on average, and it can be 1 eV narrower in an ionic crystal.", "Coordinates of k are in the reciprocal axes of the conventional cell."], "caution": "The crystal's structure or ground state is in some doubt; see the notes after the results.", "structure": {"cell": {"a": 5.757, "b": 5.926, "c": 5.933, "beta": 95.8}, "sites": [["Bi", "4e", 0.2403, 0.0436, 0.1965], ["O", "4e", 0.0744, 0.1712, 0.8751], ["F", "4e", 0.4415, 0.7332, 0.4759]], "relaxed_in": "r²SCAN", "starting_structure": "a calculated one from the Alexandria database"}, "values": {"band_gap_eV": 4.41, "gap_type": "indirect", "valence_top_at": "near k = (0, 0.13, 0.25)", "conduction_bottom_at": "Γ", "least_direct_gap_eV": 4.45, "least_direct_gap_at": "Γ", "band_gap_with_spin_orbit_eV": 3.9, "least_direct_gap_with_spin_orbit_eV": 3.96}, "measured": ["Measured on BiOF (P4/nmm): band gap 3.4 eV.", "Measured on BiOF (P4/nmm): band gap 3.64 eV.", "Measured on BiOF (P4/nmm): band gap 3.6 eV (approximate value).", "Measured on BiOF (P4/nmm): band gap 3.64 eV (optical gap).", "Measured on BiOF (P4/nmm): band gap 3.6 eV (direct)."], "ground_state": {"method": "r²SCAN", "program": "dft", "energy_above_hull_meV_per_atom": 30, "band_gap_eV": 3.74, "band_gap_with_spin_orbit_eV": 3.24, "magnetic_order": "none"}, "notes_on_the_results": {"notes": ["The remaining notes are on the crystal's structure and ground state.", "The crystal lies 30 meV per atom above another structure of this formula, one built by analogy with a form of ScOF, in space group Pbcm.", "Another structure of this formula, a measured one (COD 1008842) in space group P4/nmm, lies 28 meV per atom below the crystal."]}, "run_times": {"this_property": ["HSE06 single point with band energies, 2 runs (12 atoms): 13 s (36 k-points, bands at 7 k-points) and 23 s (3×3×3 k-mesh, bands at 3 k-points) on 16 vCPUs.", "HSE06+SOC single point with band energies (12 atoms, 3×3×3 k-mesh, bands at 3 k-points): 46 s on 16 vCPUs (AMD EPYC).", "Together these used 22 vCPU-minutes."]}}